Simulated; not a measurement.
{"formula": "ZnO", "space_group": "R3m", "property": "Bader charges", "method": {"name": "r²SCAN, with Bader's analysis of the density", "program": "our DFT code", "known_error": "In our tests on over 100 crystals, our DFT code's and VASP's mean charges of an element differed by 0.01 e in the median, and by about 0.3 e at most, in perchlorates, where our DFT code's match a calculation with all the electrons."}, "notes": ["A Bader charge is not an oxidation state: in a salt it's usually smaller, and in an alloy it also counts how the atoms share the space.", "Our own script averages the atoms' charges, and gives any maximum of the density on a bond between two like atoms of a non-metal or metalloid to those atoms.", "The remaining notes are on the crystal's structure and ground state.", "The gap of an oxide of Zn, Cd, In or tetravalent Sn in r²SCAN is often half the real one."], "structure": {"cell": {"a": 3.229, "c": 23.531}, "sites": [["Zn", "3a", 0, 0, 0], ["Zn", "3a", 0, 0, 0.2221], ["Zn", "3a", 0, 0, 0.4444], ["O", "3a", 0, 0, 0.0839], ["O", "3a", 0, 0, 0.3062], ["O", "3a", 0, 0, 0.5283]], "relaxed_in": "r²SCAN", "starting_structure": "a calculated one from the Open Quantum Materials Database"}, "values": {"mean_charges_e": {"Zn": 1.28, "O": -1.28}, "mean_basin_volumes_Å3": {"Zn": 10.5, "O": 13.1}}, "ground_state": {"method": "r²SCAN", "program": "our DFT code", "energy_above_hull_meV_per_atom": 0, "magnetic_order": "none"}, "run_times": {"this_property": ["Our DFT code, r²SCAN single point with Bader charges (6 atoms, 675 k-points): 5 s on 4 vCPUs (AMD EPYC)."]}}